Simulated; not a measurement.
{"formula": "Ca2Ag2Sn", "space_group": "P4/mbm", "property": "orbital make-up of the electronic states", "method": {"name": "r²SCAN, with Löwdin's projections of the states", "program": "our DFT code", "known_error": "In our tests on 61 crystals, our DFT code and VASP agreed within 0.05 eV on a centre and 1 point on a share nine times in ten, but another choice of orbitals often changes a share by 10 to 60% of itself, and typically moves a centre by 0.1 eV, or by 0.3 for an early metal's d and 0.7 for a metal's p."}, "notes": ["Our DFT code projects the states on free atoms' orbitals, made orthogonal by Löwdin's method, and our own script averages over energy, so counts and shares are approximate.", "A shell's centre is the mean energy of the middle 80% of its filled states, over all its element's atoms, and its marks are the means around their 10% and 90% points. Its count includes its share of the bonds, so a formally empty shell has one too.", "Energies are from the Fermi level, and states are counted down to −12 eV, or −17 for Sn 5s and Sn 5p. A shell may have gaps between its marks, so its centre is a mean and needn't be a level. Weight in a distant band can pull a mark far out, and the centre too.", "Densities of states are of both spins, and are converged to about 5%, except beside narrow peaks and in dips. Those at the Fermi level are averaged over about 0.1 eV, so beside a steep edge they take in its tail.", "The rest of the states lies in shells that aren't named, such as most elements' outer s, or in no orbital, as between the atoms. Most metals' empty p shells aren't projected on, so their neighbours' counts and shares take in part of that weight.", "The empty d shell of Ca is projected on for the shares, and not for the counts.", "The d shell of Ca is wide enough to take in part of the neighbours' states, so its weight at the Fermi level can be too high.", "These states are calculated without spin–orbit coupling, which would split Sn 5p."], "caution": "The crystal's structure or ground state is in some doubt; see the notes after the results.", "values": {"filled_shells": {"Ag 4d": {"electrons_per_atom": 9.9, "centre_eV": -5.24, "lower_mark_eV": -5.8, "upper_mark_eV": -4.6}, "Sn 5s": {"electrons_per_atom": 1.8, "centre_eV": -7.17, "lower_mark_eV": -8.2, "upper_mark_eV": -2.9}, "Sn 5p": {"electrons_per_atom": 3.7, "centre_eV": -2.03, "lower_mark_eV": -4.7, "upper_mark_eV": -0.5}}, "states_at_the_fermi_level_per_eV_per_atom": 0.38, "mean_states_per_eV_per_atom_in_ranges_from_the_fermi_level": {"−1.5 to 0 eV": 0.41, "−0.3 to 0 eV": 0.33, "0 to 0.3 eV": 0.39, "0 to 1.5 eV": 0.47}, "shares_at_the_fermi_level_percent": {"Ca 3d": 35, "Sn 5p": 28, "Ag 4d": 3, "Sn 5s": 2, "the rest": 33}, "states_at_the_fermi_level_per_eV_per_atom_of_its_element": {"Ca 3d": 0.33, "Ag 4d": 0.026, "Sn 5s": 0.036, "Sn 5p": 0.53}}, "structure": {"cell": {"a": 7.799, "c": 4.096}, "sites": [["Ca", "4g", 0.1791, 0.6791, 0], ["Ag", "4h", 0.377, 0.877, 0.5], ["Sn", "2b", 0, 0, 0.5]], "relaxed_in": "r²SCAN", "starting_structure": "a calculated one from the Alexandria database"}, "ground_state": {"method": "r²SCAN", "program": "our DFT code", "energy_above_hull_meV_per_atom": 82, "magnetic_order": "none"}, "notes_on_the_results": {"notes": ["Within 1.5 eV of the Fermi level the density of states, per eV and atom and averaged over about 0.1 eV, is highest (0.77) at +0.60 eV. It stays above half of that from +0.18 to +1.13 eV. Within 1.5 eV of the Fermi level it is lowest (0.28) at −0.20 eV.", "The remaining notes are on the crystal's structure and ground state.", "Another structure of this formula, one from OQMD in space group C2/c, lies 75 meV per atom below the crystal."]}, "run_times": {"this_property": ["Our DFT code, r²SCAN single point with density of states, 2 runs (10 atoms, 225 k-points, 1,296-point k-mesh for the density of states): 27 to 31 s each on 16 vCPUs (Intel Xeon).", "Of these, the runs added for the analysis of the shells (methods run: r²SCAN) used 8.3 vCPU-minutes.", "Of these, the runs added for the analysis of the Fermi level (methods run: r²SCAN) used 7.2 vCPU-minutes.", "A calculation may also rest on runs that weren't added for it."]}}